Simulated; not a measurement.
{"conductor": "Cu2Al3 (D513)", "space_group": "P-3m1 (164)", "shape": "a free-standing (10-10) film with both faces ending in Al", "atoms_in_the_bare_cut's_repeat": "Al10Cu6", "nominal_thickness_nm_at_r²SCAN's_lattice": 1.14, "series": ["The (10-10) films of Cu2Al3 (D513) with both faces ending in Al", "Conductors' bare films of about 1.15 nm in thickness"], "about": "The ballistic conductance counts the channels that are open along the current, with the atoms at rest. It's the most that this perfect periodic structure could pass, with ideal contacts, and isn't a resistivity: a real line conducts far less once it's longer than a mean free path, and roughness can scatter its surface's states most.", "method": "Plane-wave PAW DFT in VASP, in r²SCAN, PBEsol and RPBE, at 450 eV, with the datasets Al and Cu, about 15 Å of vacuum and no dipole correction. The structure is r²SCAN's, and in PBEsol and RPBE it's scaled evenly to that method's own bulk volume, without being relaxed again. The self-consistent run, which gives the work function, has a Gaussian smearing of 0.06 eV, and k-points that span 60 Å or more. In its fixed potential we took the bands and their slopes at 811 k-points in r²SCAN, on a mesh that is 3 times as fine near the Fermi level. Our own script then continued each level linearly across its cell of that mesh, found the chemical potential at 300 K, and averaged the number of open channels over the electrons' energies. The bulk's values are calculated likewise, along the same direction. The nominal thickness is that of a layer that holds the conductor's atoms at the bulk's mean volume for an atom. The excess energy is at 0 K, over as much of the bulk crystal as its atoms make, with the rest as Al metal. That is a lower bound, as the conductor may form a richer compound before it can stand beside that element. 1 fΩ m² is 10⁻¹⁵ Ω m², and one quantum is 77.5 µS.", "structure_found_by": "It's a flat cut through the crystal. It keeps r²SCAN's bulk lattice along its plane, in the shortest repeat. PBEsol relaxed all its atoms, both as cut and from a shaken start with no symmetry. The shaken one ended no lower, to within 6 meV, so r²SCAN then relaxed the other. Longer repeats and other packings weren't searched, so it needn't be the lowest form, and a real film might reconstruct or break up. r²SCAN's relaxation has 0.1 eV of smearing, and k-points that span 40 Å or more. With those it also tried a start with parallel moments and one with mixed signs. No moment of 0.1 μB stayed that lowers the cell by 3 meV, so the final runs start with no spin.", "tests": "Our sums gave free electrons' exact conductance within 1% in one, two and three dimensions, but they can miscount at a node or a small gap, usually upwards, unless the mesh there is very fine. Several metals' bulk conductances are within about 1% of those that a second code, our DFT code, gave by another method, and CoSi's and CuAl2's within 3%. A finer mesh moved most tested bulks' by at most about 1%. In seven films, of Cu, Ru, Mo, NiAl, MoP, CoSi and NbAs, a cutoff of 600 eV, 5 Å more vacuum, denser k-points or a finer mesh for the bands moved r²SCAN's conductance by at most 1.1%, its excess energy by 0.4% and its work function by 0.03 eV (0.7%). ", "lab_check": "The conductance hasn't been checked against measurements. The work functions missed our check, on 24 clean faces of ten elements, in films of 1.5 nm or more, against Derry, Kern and Worth's recommended values (as arXiv:1902.07811 quotes them). On average r²SCAN's were 0.28 eV (5.9%) off, PBEsol's 0.20 eV (4.2%) and RPBE's 0.41 eV (8.7%), mostly too low, where our mark was 5%. Their changes between faces were 38 to 43% off, against a mark of 35%, though about 89% had the right sign.", "results": {"r²SCAN": {"ballistic_conductance_along": {"[1-210]": {"in_quanta_of_2e2_over_h_per_nm_of_width": 8.76, "per_area_of_the_cross_section_per_fOhm_m2": 0.598, "the_bulk's_per_fOhm_m2": 0.547, "over_the_bulk's": 1.09, "quanta_with_the_chemical_potential_shifted_by_eV": {"-0.2": 10.1, "-0.1": 9.47, "+0.1": 8.92, "+0.2": 9.95}, "conductivity_over_the_bulk's_if_all_states_had_one_lifetime": 0.863}, "[0001]": {"in_quanta_of_2e2_over_h_per_nm_of_width": 4.69, "per_area_of_the_cross_section_per_fOhm_m2": 0.32, "the_bulk's_per_fOhm_m2": 0.532, "over_the_bulk's": 0.602, "quanta_with_the_chemical_potential_shifted_by_eV": {"-0.2": 6.78, "-0.1": 5.74, "+0.1": 4.27, "+0.2": 5.17}, "conductivity_over_the_bulk's_if_all_states_had_one_lifetime": 0.307}}, "density_of_states_at_the_chemical_potential_per_eV_and_atom_of_the_conductor": 0.283, "the_bulk's_density_of_states": 0.19, "work_function_eV": 4.47, "excess_energy_eV_per_atom": 0.229, "excess_energy_per_nominal_surface_J_m2": 1.44}, "PBEsol": {"lengths_scaled_by": 1.0001, "ballistic_conductance_along": {"[1-210]": {"in_quanta_of_2e2_over_h_per_nm_of_width": 9.01, "per_area_of_the_cross_section_per_fOhm_m2": 0.615, "the_bulk's_per_fOhm_m2": 0.58, "over_the_bulk's": 1.06, "quanta_with_the_chemical_potential_shifted_by_eV": {"-0.2": 10.4, "-0.1": 9.79, "+0.1": 9.31, "+0.2": 10.5}, "conductivity_over_the_bulk's_if_all_states_had_one_lifetime": 0.867}, "[0001]": {"in_quanta_of_2e2_over_h_per_nm_of_width": 5.06, "per_area_of_the_cross_section_per_fOhm_m2": 0.345, "the_bulk's_per_fOhm_m2": 0.572, "over_the_bulk's": 0.603, "quanta_with_the_chemical_potential_shifted_by_eV": {"-0.2": 7.01, "-0.1": 6.14, "+0.1": 4.98, "+0.2": 5.92}, "conductivity_over_the_bulk's_if_all_states_had_one_lifetime": 0.339}}, "density_of_states_at_the_chemical_potential_per_eV_and_atom_of_the_conductor": 0.307, "the_bulk's_density_of_states": 0.234, "work_function_eV": 4.39, "excess_energy_eV_per_atom": 0.227, "excess_energy_per_nominal_surface_J_m2": 1.42}, "RPBE": {"lengths_scaled_by": 1.0197, "ballistic_conductance_along": {"[1-210]": {"in_quanta_of_2e2_over_h_per_nm_of_width": 8.89, "per_area_of_the_cross_section_per_fOhm_m2": 0.595, "the_bulk's_per_fOhm_m2": 0.608, "over_the_bulk's": 0.979, "quanta_with_the_chemical_potential_shifted_by_eV": {"-0.2": 10.1, "-0.1": 9.79, "+0.1": 9.2, "+0.2": 10.4}, "conductivity_over_the_bulk's_if_all_states_had_one_lifetime": 0.824}, "[0001]": {"in_quanta_of_2e2_over_h_per_nm_of_width": 5.45, "per_area_of_the_cross_section_per_fOhm_m2": 0.365, "the_bulk's_per_fOhm_m2": 0.614, "over_the_bulk's": 0.595, "quanta_with_the_chemical_potential_shifted_by_eV": {"-0.2": 6.56, "-0.1": 6.28, "+0.1": 5.39, "+0.2": 5.99}, "conductivity_over_the_bulk's_if_all_states_had_one_lifetime": 0.35}}, "density_of_states_at_the_chemical_potential_per_eV_and_atom_of_the_conductor": 0.324, "the_bulk's_density_of_states": 0.274, "work_function_eV": 4.3, "excess_energy_eV_per_atom": 0.188, "excess_energy_per_nominal_surface_J_m2": 1.13}}, "agreement_on_the_conductance_per_area": {"[1-210]": {"range_across_methods_as_percent_of_their_mean": 3, "it_is": "within 3% of the bulk's in at least one method"}, "[0001]": {"range_across_methods_as_percent_of_their_mean": 13, "it_is": "below the bulk's in every method"}}, "inside_the_film": {"about": "In r²SCAN. The shares of the conductance along [1-210] weigh each state by its projections on the atoms' spheres, which favour d orbitals.", "layers": 10, "spacings_of_the_top_layers_in_the_bulk_and_here_A": [[1.183, 1.196], [1.182, 1.216], [1.182, 1.205]], "percent_of_the_conductance_by_layer_from_the_top": [["Al", 7.6], ["AlCu", 15.0], ["AlCu", 12.7], ["Al", 3.6], ["AlCu", 11.1], ["AlCu", 11.1], ["Al", 3.6], ["AlCu", 12.7], ["AlCu", 15.0], ["Al", 7.6]]}, "structure_in_r²SCAN": {"repeat_A": [[4.0963, 0.0, 0.0], [0.0, 4.9895, 0.0]], "currents'_directions": {"[1-210]": [1.0, 0.0, 0.0], "[0001]": [0.0, 1.0, 0.0]}, "atoms_A": [["Al", 2.048, -0.043, 7.382], ["Cu", 0.0, 4.263, 8.609], ["Al", 0.0, 1.775, 8.547], ["Cu", 2.048, 0.791, 9.815], ["Al", 2.048, 3.249, 9.774], ["Al", 0.0, 0.011, 10.999], ["Cu", 2.048, 4.207, 12.217], ["Al", 2.048, 1.757, 12.171], ["Cu", 0.0, 0.783, 13.383], ["Al", 0.0, 3.233, 13.429], ["Al", 2.048, -0.011, 14.601], ["Cu", 0.0, 4.198, 15.785], ["Al", 0.0, 1.74, 15.826], ["Cu", 2.048, 0.726, 16.991], ["Al", 2.048, 3.214, 17.053], ["Al", 0.0, 0.043, 18.218]]}, "run_times": ["r²SCAN relaxation of a bulk crystal, in VASP, 4 runs (1 to 5 atoms): 12 to 263 s each on 16 vCPUs (AMD EPYC).", "r²SCAN bands of a bulk crystal, in VASP (5 atoms): 396 s on 32 vCPUs (AMD EPYC).", "PBEsol relaxation of a bulk crystal, in VASP, 4 runs (1 to 5 atoms): 6 to 96 s each on 16 vCPUs (AMD EPYC).", "PBEsol bands of a bulk crystal, in VASP (5 atoms): 164 s on 32 vCPUs (AMD EPYC).", "RPBE relaxation of a bulk crystal, in VASP, 4 runs (1 to 5 atoms): 6 to 106 s each on 16 vCPUs (AMD EPYC, Intel Xeon).", "RPBE bands of a bulk crystal, in VASP (5 atoms): 156 s on 32 vCPUs (AMD EPYC).", "PBEsol relaxation of a film, in VASP, 2 runs (16 atoms): 456 to 625 s each on 16 vCPUs (AMD EPYC, Intel Xeon).", "r²SCAN relaxation of a film, in VASP (16 atoms): 844 s on 16 vCPUs (Intel Xeon).", "r²SCAN single point of a film, in VASP, 2 runs (16 atoms): 628 to 863 s each on 16 vCPUs (AMD EPYC).", "r²SCAN bands of a film, in VASP (16 atoms): 6,147 s on 16 vCPUs (AMD EPYC).", "r²SCAN single point of a bulk crystal, in VASP, 2 runs (1 to 5 atoms): 20 to 642 s each on 16 vCPUs (AMD EPYC).", "PBEsol bands of a film, in VASP (16 atoms): 4,928 s on 16 vCPUs (AMD EPYC).", "PBEsol single point of a bulk crystal, in VASP, 2 runs (1 to 5 atoms): 5 to 229 s each on 16 vCPUs (AMD EPYC).", "RPBE bands of a film, in VASP (16 atoms): 2,982 s on 16 vCPUs (AMD EPYC).", "RPBE single point of a bulk crystal, in VASP, 2 runs (1 to 5 atoms): 37 to 186 s each on 16 vCPUs (AMD EPYC, Intel Xeon)."]}